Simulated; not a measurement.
{"formula": "C7H8N2S", "space_group": "P2_1/c", "property": "spin–orbit splittings at the band edges", "method": {"name": "r²SCAN with spin–orbit coupling", "program": "dft", "known_error": "In our tests on 11 semiconductors with no atom heavier than tellurium, r²SCAN's split-off energies were typically 5% under the measured ones (in Carrier and Wei, arXiv:cond-mat/0403409), while its gaps are usually too narrow, and its spin splittings have had only one test against measurement (Sakano et al., arXiv:1205.3005)."}, "notes": ["The bands, and so the gap, were made self-consistent with spin–orbit coupling, with no atom moved.", "The crystal has an inversion, which with time reversal keeps every level twofold, so no band's spins are split.", "Coordinates of k are in the reciprocal axes of the conventional cell.", "The remaining notes are on the crystal's structure and ground state.", "In a crystal of molecules, the gap in r²SCAN+rVV10 was typically 35 to 45% narrower than by G₀W₀ in our tests."], "structure": {"cell": {"a": 6.02, "b": 11.398, "c": 9.87, "beta": 90.68}, "sites": [["C", "4e", 0.0963, 0.0531, 0.316], ["C", "4e", 0.0873, 0.6253, 0.1541], ["C", "4e", 0.151, 0.0566, 0.1815], ["C", "4e", 0.1714, 0.6819, 0.2667], ["C", "4e", 0.3404, 0.1352, 0.7942], ["C", "4e", 0.3575, 0.7378, 0.7762], ["C", "4e", 0.3869, 0.1157, 0.6423], ["H", "4e", 0.1592, 0.636, 0.0546], ["H", "4e", 0.1843, -0.0007, 0.3892], ["H", "4e", 0.1927, 0.1893, 0.8098], ["H", "4e", 0.2802, 0.0083, 0.1311], ["H", "4e", 0.2402, 0.1315, 0.579], ["H", "4e", 0.3196, 0.0528, 0.8494], ["H", "4e", 0.4417, 0.0255, 0.6228], ["H", "4e", 0.4438, 0.7371, 0.5696], ["N", "4e", 0.4341, 0.698, 0.8914], ["N", "4e", 0.4582, 0.6973, 0.6629], ["S", "4e", 0.0221, 0.6466, 0.409]], "relaxed_in": "r²SCAN+rVV10", "starting_structure": "a measured one from the Crystallography Open Database"}, "values": {"r²SCAN_gap_without_the_coupling_eV": 2.87, "r²SCAN_gap_with_the_coupling_eV": 2.87, "valence_top_at": "zone-boundary point k = (0.5, 0, 0)", "conduction_bottom_at": "zone-boundary point k = (0.5, 0, 0)", "valence_spin_splitting_meV": 0, "valence_spin_splitting_coefficient_α_eV_Å": 0, "conduction_spin_splitting_meV": 0, "conduction_spin_splitting_coefficient_α_eV_Å": 0}, "ground_state": {"method": "r²SCAN+rVV10", "program": "dft", "energy_above_hull_meV_per_atom": 216, "magnetic_order": "none"}, "notes_on_the_results": {"notes": ["Without the coupling, neither edge is a threefold level that lies clear of the other bands, so no split-off energy is given."]}, "run_times": {"this_property": ["r²SCAN single point, 2 runs (72 atoms): 10 s (16 k-points) and 14 s (60 k-points) on 16 vCPUs.", "r²SCAN single point with band energies, 3 runs (72 atoms, 16 k-points): from 10 s (bands at 17 k-points) to 21 s (bands at 65 k-points) on 16 vCPUs (AMD EPYC), summing to 44 s.", "r²SCAN+SOC single point with band energies (72 atoms, 16 k-points, with a search for the band edges over many further k-points): 49 s on 16 vCPUs (Intel Xeon).", "Together these used 31 vCPU-minutes."]}}